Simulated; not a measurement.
{"formula": "C16H14O4S", "space_group": "P-1", "property": "effective masses", "method": {"name": "r²SCAN+rVV10 without spin–orbit coupling or phonons, as the bare bands' conductivity masses, averaged over each edge's carriers at 300 K", "program": "The DFT code and BoltzTraP2 26.3.1"}, "notes": ["A carrier's mass is the harmonic mean over directions.", "The distance to the next band is the least at one k-point, among the states within 0.1 eV of the edge.", "A density-of-states mass gives the effective density of states at 300 K, and can lie under the conductivity mass where a band isn't parabolic.", "Values are capped at 50 mₑ. A heavier mass is only rough, and the interpolation's noise can make it far too light.", "Coordinates of k are in the reciprocal axes of the conventional cell.", "The remaining notes are on the crystal's structure and ground state.", "In a crystal of molecules, the gap in r²SCAN+rVV10 was typically 35 to 45% narrower than by G₀W₀ in our tests."], "caution": "Some of these results are doubtful; see the notes after them.", "structure": {"cell": {"a": 7.69, "b": 8.995, "c": 10.356, "alpha": 83.99, "beta": 79.55, "gamma": 90.02}, "sites": [["C", "2i", 0.0181, 0.4409, 0.3321], ["C", "2i", 0.0183, 0.4509, 0.1859], ["C", "2i", 0.2114, 0.1594, 0.9607], ["C", "2i", 0.2183, 0.9127, 0.4615], ["C", "2i", 0.2559, 0.9297, 0.5858], ["C", "2i", 0.2791, 0.5917, 0.832], ["C", "2i", 0.2871, 0.897, 0.9872], ["C", "2i", 0.2893, 0.112, 0.8421], ["C", "2i", 0.3009, 0.8035, 0.3883], ["C", "2i", 0.3322, 0.96, 0.8574], ["C", "2i", 0.3421, 0.7456, 0.0043], ["C", "2i", 0.3803, 0.84, 0.6365], ["C", "2i", 0.4141, 0.7015, 0.8626], ["C", "2i", 0.4288, 0.8522, 0.77], ["C", "2i", 0.4246, 0.7124, 0.4386], ["C", "2i", 0.466, 0.7323, 0.5607], ["H", "2i", 0.0044, 0.4356, 0.8548], ["H", "2i", 0.0397, 0.3264, 0.3713], ["H", "2i", 0.1251, 0.5123, 0.3487], ["H", "2i", 0.1067, 0.5216, 0.6142], ["H", "2i", 0.1411, 0.4107, 0.1328], ["H", "2i", 0.1234, 0.9852, 0.4221], ["H", "2i", 0.168, 0.2707, 0.9777], ["H", "2i", 0.1874, 1.0133, 0.6431], ["H", "2i", 0.2714, 0.7876, 0.2922], ["H", "2i", 0.3163, 0.1865, 0.7518], ["H", "2i", 0.4348, 0.4744, 0.1287], ["H", "2i", 0.4353, 0.3368, 0.4009], ["H", "2i", 0.4298, 0.1181, 0.2471], ["H", "2i", 0.4902, 0.6276, 0.3811], ["O", "2i", 0.118, 0.6475, 0.8428], ["O", "2i", 0.3179, 0.4665, 0.8064], ["O", "2i", 0.3402, 0.661, 0.1049], ["O", "2i", 0.4219, 0.3651, 0.1451], ["S", "2i", 0.1902, 0.0227, 0.0905]], "relaxed_in": "r²SCAN+rVV10", "starting_structure": "a measured one from the Crystallography Open Database"}, "values": {"electron_mass_mₑ": 29, "electron_masses_by_direction_mₑ": {"at 16° from [101]": 19, "at 23° from the normal to the bc plane": 36, "at 13° from the normal to the ac plane": 42}, "electron_density_of_states_mass_mₑ": 12, "effective_density_of_conduction_states_at_300_K_per_cm3": 1e+21, "conduction_bottom_at": "zone-boundary point k = (0, 0, 0.5)", "distance_to_the_next_conduction_band_eV": 0.0, "hole_mass_mₑ": 7.6, "hole_masses_by_direction_mₑ": {"at 6° from [01−1]": 2.8, "at 14° from [011]": 34, "at 2° from the normal to the bc plane": "over 50"}, "hole_density_of_states_mass_mₑ": 10, "effective_density_of_valence_states_at_300_K_per_cm3": 7.9e+20, "valence_top_at": "zone-boundary point k = (0, 0.5, 0.5)", "distance_to_the_next_valence_band_eV": 0.03}, "ground_state": {"method": "r²SCAN+rVV10", "program": "dft", "energy_above_hull_meV_per_atom": 212, "magnetic_order": "none"}, "notes_on_the_results": {"notes": ["Holes, whose edge lies at the zone-boundary point k = (0, 0.5, 0.5): 2.77 mₑ at 6° from [01−1], 34.0 at 14° from [011] and 270 at 2° from the normal to the bc plane, with a harmonic mean of 7.62. Their density-of-states mass, with all bands and valleys, is 9.99 mₑ. At the edge's own wavevector, the next band lies 0.20 eV lower. Among the states within 0.1 eV of the edge, that vertical distance falls to about 0.03 eV.", "HSE06 puts the valence top at zone-boundary point k = (0.5, 0, 0), so the holes' masses may differ from these."], "on_the_method": {"known_error": "We have no test on crystals of molecules or on bands as narrow as its electrons' and holes', whose masses depend strongly on the functional, and whose real carriers often hop as small polarons."}}, "run_times": {"this_property": ["r²SCAN+rVV10 single point with band energies, 5 runs (70 atoms, 18 k-points): from 28 s (bands at 42 k-points) to 2.2 min (bands at 320 k-points) on 16 vCPUs, summing to 6.6 min.", "BoltzTraP2, band interpolation and Boltzmann transport (70 atoms, 7 bands, 573 irreducible k-points): 4 s on 4 vCPUs (AMD EPYC).", "Together these used 1.8 vCPU-hours."]}}